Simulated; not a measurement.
{"formula": "FrV(SO4)2", "space_group": "P-3", "property": "orbital make-up of the electronic states", "method": {"name": "r²SCAN+U (U = 1 eV on V), with Löwdin's projections of the states", "program": "our DFT code", "known_error": "In our tests on eleven compounds of Cr to Ni, VASP's U, which acts on other orbitals than our DFT code's, gave the d states 1 to 9 points more of the valence edge, in one made the lowest empty state another band's, and moved the d states' centre up by up to 0.4 eV and the anion's p down by up to 0.6 in the five where those were compared, while another choice of orbitals often changes a share by 10 to 60% of itself."}, "notes": ["Our DFT code projects the states on free atoms' orbitals, made orthogonal by Löwdin's method, and our own script averages over energy, so counts and shares are approximate.", "A shell's centre is the mean energy of the middle 80% of its filled states, over all its element's atoms, and its marks are the means around their 10% and 90% points. Its count includes its share of the bonds, so a formally empty shell has one too.", "What a shell has below the lowest energy that is counted, as in the 2s bands of N, O and F, is left out, so its count can be short.", "Energies are from the valence-band top, and states are counted down to −12 eV. A shell may have gaps between its marks, so its centre is a mean and needn't be a level. Weight in a distant band can pull a mark far out, and the centre too.", "The U lowers the filled states of the shell that it acts on and raises the empty ones, so these figures depend on its size.", "The shares of the highest filled and the lowest empty state are means over any states that are degenerate with them. Those within 0.3 eV can differ, since a flatter band nearby can outweigh that state.", "The rest of the states lies in shells that aren't named, such as most elements' outer s, or in no orbital, as between the atoms. Most metals' empty p shells aren't projected on, so their neighbours' counts and shares take in part of that weight.", "The values leave out spin–orbit coupling.", "The remaining notes are on the crystal's structure and ground state.", "Nearly all the compounds of Fr from which the hull is built are copies of like elements' compounds, so a missing competing phase is likelier than usual.", "In our tests on oxides, the gap in r²SCAN with a U missed measured ones by 0.5 eV on average, and was about as often too wide as too narrow.", "r²SCAN+U can choose the wrong magnetic order, or give one to a crystal that really has none."], "caution": "The crystal's structure or ground state is in some doubt; see the notes after the results.", "structure": {"cell": {"a": 4.91, "c": 9.076}, "sites": [["Fr", "1a", 0, 0, 0], ["V", "1b", 0, 0, 0.5], ["S", "2d", "1/3", "2/3", 0.3156], ["O", "2d", "1/3", "2/3", 0.1554], ["O", "6g", 0.0726, 0.3618, 0.3704]], "relaxed_in": "r²SCAN+U (U = 1 eV on V)", "starting_structure": "a guess, made by putting other elements into another crystal's structure, with its cell estimated from like compounds, by learned potentials and a fit to DFT's volumes"}, "values": {"filled_shells": {"V 3d": {"electrons_per_atom": 3.0, "centre_eV": -2.22, "lower_mark_eV": -7.7, "upper_mark_eV": -0.1}, "S 3p": {"electrons_per_atom": 1.2, "centre_eV": -7.5, "lower_mark_eV": -8.4, "upper_mark_eV": -4.5}, "O 2p": {"electrons_per_atom": 4.9, "centre_eV": -4.23, "lower_mark_eV": -8.4, "upper_mark_eV": -1.7}}, "shares_within_0.3_eV_of_the_valence_band_top_percent": {"V 3d": 70, "O 2p": 27, "the rest": 3}, "shares_within_0.3_eV_of_the_conduction_band_bottom_percent": {"V 3d": 84, "O 2p": 13, "S 3p": 1, "the rest": 2}, "shares_of_the_highest_filled_state_percent": {"V 3d": 68, "O 2p": 29, "the rest": 2}, "shares_of_the_lowest_empty_state_percent": {"V 3d": 87, "O 2p": 8, "S 3p": 3, "the rest": 2}, "other_spins_edge_below_the_valence_band_top_eV": 1.56, "other_spins_edge_above_the_conduction_band_bottom_eV": 1.29, "top_and_bottom_have_opposite_spins": false}, "ground_state": {"method": "r²SCAN+U", "program": "our DFT code", "energy_above_hull_meV_per_atom": 0, "magnetic_order": "ferromagnetic", "kind_of_order_is_decided_in_this_method": false}, "notes_on_the_results": {"notes": ["The remaining notes are on the crystal's structure and ground state.", "The magnetic order is undecided, since the lowest states are too close to rank with confidence.", "The electrons with a U may settle in several states, and this is the lowest that a search found in this cell."]}, "run_times": {"this_property": ["Our DFT code, r²SCAN+U single point with density of states (12 atoms, 108 k-points, 1,014-point k-mesh for the density of states, spin-polarised): 66 s on 16 vCPUs (Intel Xeon)."]}}